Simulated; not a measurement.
{"formula": "Nd3Ni2Sn7", "space_group": "Cmmm", "property": "surface energy and work function", "of": {"face": "(0 0 1)", "terminations": ["Nd2Sn3, with NdNi2Sn4 at 2.29 Å beneath it as cut", "NdNi2Sn4, with Nd2Sn3 at 2.29 Å beneath it as cut"]}, "method": {"name": "r²SCAN on a slab", "program": "our DFT code", "known_error": "In our r²SCAN tests, work functions were 0.2 eV too low on average and up to 0.7 (37 faces of 16 crystals), and five elements' mean surface energies within 21% of measurement; compounds' are untested."}, "notes": ["The slab has no spin, so any moment that Ni would take up at the face is left out.", "The surface stress is rough: in our test on one face of a metal, it went from 0.8 to 1.9 N/m with the mesh and the thickness.", "The cut breaks 19.0 Nd–Sn (3.24 to 3.50 Å), 9.5 Sn–Sn (3.24 to 3.37 Å), 6.3 Nd–Ni (3.60 Å) and 3.2 Ni–Sn (2.51 Å) bonds per nm², for the two new faces together.", "The slab's two sides differ, so its energy and stress are their means, and any pair of numbers is in the order of the terminations.", "The slab is bare and stoichiometric. A learned potential (PET-OMat) chose its cut and starting positions, from which r²SCAN relaxed it, with its middle held. A reconstruction may have been missed, and no other thickness was tried.", "The values leave out spin–orbit coupling.", "The remaining notes are on the crystal's structure and ground state.", "Nd is calculated as trivalent, with its 4f electrons held in the core, so their moment and levels are left out. Its PAW file is pslibrary's, regenerated with an added f projector that was set by agreement with VASP.", "The ground state's values with spin–orbit coupling are our DFT code's without it, plus the changes that VASP finds in r²SCAN, since our DFT code can't add it with our PAW files that hold 4f electrons in the core."], "structure": {"cell": {"a": 4.591, "b": 27.448, "c": 4.571}, "sites": [["Nd", "2a", 0, 0, 0], ["Nd", "4j", 0, 0.3148, 0.5], ["Ni", "4i", 0, 0.1283, 0], ["Sn", "2c", 0.5, 0, 0.5], ["Sn", "4i", 0, 0.2184, 0], ["Sn", "4i", 0, 0.4096, 0], ["Sn", "4j", 0, 0.0901, 0.5]], "relaxed_in": "r²SCAN", "starting_structure": "a calculated one from the Materials Project", "slab": {"atoms": 36, "thickness_A": 13.7, "surface_cell": {"a": 4.59, "b": 13.91, "gamma": 80.5}}}, "values": {"mean_surface_energy_J_per_m2": 0.95, "work_function_eV": [3.56, 4.28], "mean_tensile_surface_stress_averaged_over_directions_N_per_m": 1.7, "outer_atoms_move_out_from_slab_middle_A": [{"Nd": -0.28, "Sn": {"least": 0.16, "greatest": 0.26}}, {"Nd": -0.1, "Ni": -0.2, "Sn": 0.15}]}, "ground_state": {"method": "r²SCAN", "program": "our DFT code", "energy_above_hull_meV_per_atom": 21, "magnetic_order_without_4f_moments": "none"}, "run_times": {"this_property": ["The learned potential PET-OMat, first guess at the structure, which DFT may not use (12 atoms): 8 s on 4 vCPUs (AMD EPYC).", "The learned potential PET-OMat, screening and relaxations of candidate slabs, 4 runs: from 29 s (at most 112 atoms, 1 face) to 4.6 min (at most 112 atoms, 15 faces) on 16 vCPUs (AMD EPYC), summing to 6.8 min.", "Our DFT code, r²SCAN relaxation in a fixed cell, 4 runs (cell with vacuum): from 30 s (12 atoms, 64 k-points, 6 steps) to 1.8 min (48 atoms, 18 k-points, 8 steps) on 16 vCPUs (AMD EPYC), summing to 4.5 min.", "Our DFT code, r²SCAN single point, 8 runs: from 14 s (12 atoms, 144 k-points, cell with vacuum) to 2.0 min (48 atoms, 36 k-points, cell with vacuum) on 16 vCPUs (AMD EPYC), summing to 7.9 min.", "Together these used 5.1 vCPU-hours.", "These runs were for 4 cuts of its faces together."]}}